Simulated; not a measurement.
{"formula": "C11H10Br2O2", "space_group": "P-1", "property": "effective masses", "method": {"name": "r²SCAN+rVV10 without spin–orbit coupling or phonons, as the bare bands' conductivity masses, averaged over each edge's carriers at 300 K", "program": "The DFT code and BoltzTraP2 26.3.1"}, "notes": ["A carrier's mass is the harmonic mean over directions.", "The distance to the next band is the least at one k-point, among the states within 0.1 eV of the edge.", "Values are capped at 50 mₑ. A heavier mass is only rough, and the interpolation's noise can make it far too light.", "Coordinates of k are in the reciprocal axes of the conventional cell.", "The remaining notes are on the crystal's structure and ground state.", "In a crystal of molecules, the gap in r²SCAN+rVV10 was typically 35 to 45% narrower than by G₀W₀ in our tests."], "structure": {"cell": {"a": 7.979, "b": 8.354, "c": 8.842, "alpha": 75.57, "beta": 68.46, "gamma": 86.55}, "sites": [["C", "2i", 0.0709, 0.2142, 0.245], ["C", "2i", 0.0754, 0.2446, 0.3909], ["C", "2i", 0.0771, 0.7807, 0.4643], ["C", "2i", 0.0884, 0.8461, 0.7547], ["C", "2i", 0.1018, 0.7541, 0.2962], ["C", "2i", 0.2366, 0.8375, 0.4677], ["C", "2i", 0.2436, 0.8722, 0.6109], ["C", "2i", 0.2462, 0.4462, 0.7786], ["C", "2i", 0.284, 0.8428, 0.186], ["C", "2i", 0.3297, 0.2813, 0.7812], ["C", "2i", 0.3875, 0.8475, 0.3021], ["H", "2i", -0.005, 0.8061, 0.2512], ["H", "2i", 0.09, 0.8727, 0.8681], ["H", "2i", 0.106, 0.6219, 0.3005], ["H", "2i", 0.1003, 0.4312, 0.8383], ["H", "2i", 0.1907, 0.2356, 0.1323], ["H", "2i", 0.266, 0.969, 0.1238], ["H", "2i", 0.2846, 0.5228, 0.6509], ["H", "2i", 0.2972, 0.5094, 0.8483], ["H", "2i", 0.3676, 0.917, 0.6122], ["H", "2i", 0.4766, 0.9568, 0.2561], ["O", "2i", 0.2537, 0.1495, 0.864], ["O", "2i", 0.4941, 0.7023, 0.3194], ["Br", "2i", 0.293, 0.3237, 0.393], ["Br", "2i", 0.416, 0.743, 0.9994]], "relaxed_in": "r²SCAN+rVV10", "starting_structure": "a measured one from the Crystallography Open Database"}, "values": {"electron_mass_mₑ": 6.6, "electron_masses_by_direction_mₑ": {"at 13° from [011]": 4.3, "at 21° from [1−11]": 6.5, "at 20° from [11−1]": 14}, "electron_density_of_states_mass_mₑ": 6.4, "effective_density_of_conduction_states_at_300_K_per_cm3": 4.1e+20, "conduction_bottom_at": "zone-boundary point k = (0, 0, 0.5)", "distance_to_the_next_conduction_band_eV": 0.1, "hole_mass_mₑ": 9.8, "hole_masses_by_direction_mₑ": {"at 12° from a": 5.8, "at 11° from the normal to the ac plane": 8.9, "at 13° from the normal to the ab plane": "over 50"}, "hole_density_of_states_mass_mₑ": 9.3, "effective_density_of_valence_states_at_300_K_per_cm3": 7.1e+20, "valence_top_at": "near k = (0.07, 0.07, −0.22)", "distance_to_the_next_valence_band_eV": 0.14}, "ground_state": {"method": "r²SCAN+rVV10", "program": "dft", "energy_above_hull_meV_per_atom": 194, "magnetic_order": "none"}, "notes_on_the_results": {"notes": ["The valence band comes within 0.02 eV of its top at the zone-boundary point k = (0, 0, 0.5) too.", "Holes, whose edge lies at a point near k = (0.07, 0.07, −0.22): 5.75 mₑ at 12° from a, 8.91 at 11° from the normal to the ac plane and 53 at 13° from the normal to the ab plane, with a harmonic mean of 9.84. Their band comes within 0.02 eV of that edge at the zone-boundary point k = (0, 0, 0.5), where the gap counts as direct. Their density-of-states mass, with all bands and valleys, is 9.31 mₑ. At the edge's own wavevector, the next band lies 0.22 eV lower. Among the states within 0.1 eV of the edge, that vertical distance falls to about 0.14 eV.", "The remaining notes are on the crystal's structure and ground state.", "Its volume ends 7% smaller than in the measured structure from which it began. The calculation leaves out thermal and zero-point expansion."], "on_the_method": {"known_error": "We have no test on crystals of molecules or on bands as narrow as its electrons' and holes', whose masses depend strongly on the functional, and whose real carriers often hop as small polarons."}}, "run_times": {"this_property": ["r²SCAN+rVV10 single point with band energies, 5 runs (50 atoms, 18 k-points): from 7 s (bands at 1 k-point) to 44 s (bands at 320 k-points) on 16 vCPUs (AMD EPYC), summing to 2.5 min.", "BoltzTraP2, band interpolation and Boltzmann transport (50 atoms, 7 bands, 322 irreducible k-points): 3 s on 4 vCPUs (Intel Xeon).", "Together these used 40 vCPU-minutes."]}}